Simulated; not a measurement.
{"formula": "Na3InU3Se8", "space_group": "R-3m", "property": "plasma frequency and Fermi velocity", "method": {"name": "r²SCAN+rVV10", "program": "The DFT code and BoltzTraP2 26.3.1", "known_error": "In our tests on 28 metals, its plasma frequencies missed the measured ones by 13% in the median and were mostly too high, most of all in the magnets Fe and FeSn, at 1.7 and 2.6 times the measured."}, "notes": ["BoltzTraP2 interpolated the bands from 3009 irreducible k-points. The sums over the Fermi surface are at 300 K, without spin–orbit coupling. The plasma frequency is Drude's, unscreened. All electrons are taken to have one mean free path λ, which isn't calculated. Correlations that make electrons heavier are left out.", "In reality an actinide's 5f bands are much changed by spin–orbit coupling and by correlation, which are left out, so these figures are only a rough guide wherever those bands reach the Fermi level.", "These are the figures of the magnetic order that is given, and can change much with that order.", "The remaining notes are on the crystal's structure and ground state.", "A partly filled 5f shell has several states in r²SCAN, and a calculation can end in one that is up to 0.1 eV per atom above the lowest, with another gap and another ranking of the magnetic orders.", "The ground state's moments on uranium are the spins alone, without the orbital moments that spin–orbit coupling brings. The real moments on uranium, and their order, may be quite different, or they may vanish.", "r²SCAN puts the filled 5f levels of uranium too high and the empty ones too low, which can close a gap, and then makes its magnetic order unreliable.", "r²SCAN+rVV10 can give a metal moments that are too large, or that the real one lacks, and can choose the wrong order."], "caution": "The crystal's structure or ground state is in some doubt; see the notes after the results.", "values": {"plasma_frequency_eV": 1.73, "rms_fermi_velocity_1e5_m_per_s": 3.4, "resistivity_times_mean_free_path_1e-16_ohm_m2": 57.8, "lowest_plasma_frequency_eV": 0.34, "highest_plasma_frequency_eV": 2.11, "resistivity_times_mean_free_path_along_best_axis_1e-16_ohm_m2": 39.1, "resistivity_times_mean_free_path_along_worst_axis_1e-16_ohm_m2": null, "spin_polarisation_of_current_percent": 76}, "structure": {"cell": {"a": 8.28, "c": 20.634}, "sites": [["Na", "9d", 0.5, 0, 0.5], ["In", "3a", 0, 0, 0], ["U", "9e", 0.5, 0, 0], ["Se", "6c", 0, 0, 0.2539], ["Se", "18h", 0.1701, 0.8299, 0.5895]], "relaxed_in": "r²SCAN+rVV10", "starting_structure": "a calculated one from the Alexandria database"}, "ground_state": {"method": "r²SCAN+rVV10", "program": "dft", "energy_above_hull_meV_per_atom": 37, "magnetic_order": "ferromagnetic", "kind_of_order_is_decided_in_this_method": false}, "notes_on_the_results": {"notes": ["The plasma frequency is 2.11 eV in the ab plane and 0.34 along c, with a root mean square of 1.73.", "The resistivity times λ is 39.1 × 10⁻¹⁶ Ω m² in the ab plane and 1400 along c, with a harmonic mean of 57.8. A product of over 999 isn't given as a value, since it is only rough, and the k-mesh's noise can make it far too low.", "The mean plasma frequency is 1.62 eV for the majority spin and 0.60 eV for the minority spin, which add in squares. In these sums the two spins have 0.25 and 0.02 states per eV and atom, with root-mean-square velocities of 3.33 and 4.02 × 10⁵ m/s. With one relaxation time, the current's spin polarisation is 76%, in favour of the majority spin.", "The remaining notes are on the crystal's structure and ground state.", "The magnetic order is undecided, since the lowest states are too close to rank with confidence."]}, "run_times": {"this_property": ["r²SCAN+rVV10 single point with band energies, 16 runs (15 atoms, 6×6×6 k-mesh, spin-polarised): from 2.4 min (bands at 602 k-points) to 10 min (bands at 417 k-points) on 16 vCPUs, summing to 77 min.", "BoltzTraP2, band interpolation and Boltzmann transport, 6 runs (15 atoms, 7 bands): from 3 s (32 irreducible k-points) to 61 s (3,009 irreducible k-points) on 4 vCPUs, summing to 80 s.", "Together these used 21 vCPU-hours."]}}